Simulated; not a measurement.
{"formula": "Li2Nb3Cl9", "space_group": "C2/m", "property": "electric field gradients and quadrupole couplings", "method": {"name": "r²SCAN", "program": "dft", "known_error": "In our tests on 74 crystals, 83 quadrupole couplings of various elements lay typically 10% from the measured ones, and within 25% four times in five, though small ones can be far off."}, "notes": ["The gradients are for atoms at rest. Vzz is the tensor's principal value of largest size. A coupling is the size of eQVzz/h, for the isotope's tabulated quadrupole moment Q (Stone, IAEA, INDC(NDS)-0833, 2021). A site's number counts its element's sites in the structure's order.", "The remaining notes are on the crystal's structure and ground state.", "The gap of a halide in r²SCAN is typically 25 to 35% too narrow, by our tests."], "caution": "Some of these results are doubtful; see the notes after them.", "values": {"sites": {"Li": {"Vzz_1e21_V_per_m2": 0.172, "asymmetry": 0.81, "isotope": "7Li", "quadrupole_coupling_size_MHz": 0.166, "highest_NQR_line_MHz": 0.092}, "Nb1": {"Vzz_1e21_V_per_m2": -5.96, "asymmetry": 0.05, "isotope": "93Nb", "quadrupole_coupling_size_MHz": 46.1, "highest_NQR_line_MHz": 7.69}, "Nb2": {"Vzz_1e21_V_per_m2": -7.13, "asymmetry": 0.02, "isotope": "93Nb", "quadrupole_coupling_size_MHz": 55.2, "highest_NQR_line_MHz": 9.2}, "Cl1": {"Vzz_1e21_V_per_m2": -9.31, "asymmetry": 0.52, "Vzz_axis": "at 90° to its shortest bond (to Nb)", "isotope": "35Cl", "quadrupole_coupling_size_MHz": 18.4, "highest_NQR_line_MHz": 9.6}, "Cl2": {"Vzz_1e21_V_per_m2": -7.87, "asymmetry": 0.79, "Vzz_axis": "at 89° to its shortest bond (to Nb)", "isotope": "35Cl", "quadrupole_coupling_size_MHz": 15.5, "highest_NQR_line_MHz": 8.55}, "Cl3": {"Vzz_1e21_V_per_m2": 8.88, "asymmetry": 0.78, "Vzz_axis": "towards a neighbouring Nb", "isotope": "35Cl", "quadrupole_coupling_size_MHz": 17.5, "highest_NQR_line_MHz": 9.61}, "Cl4": {"Vzz_1e21_V_per_m2": -8.59, "asymmetry": 0.58, "Vzz_axis": "at 85° to its shortest bond (to Nb)", "isotope": "35Cl", "quadrupole_coupling_size_MHz": 17.0, "highest_NQR_line_MHz": 8.96}, "Cl5": {"Vzz_1e21_V_per_m2": -9.1, "asymmetry": 0.53, "Vzz_axis": "at 90° to its shortest bond (to Nb)", "isotope": "35Cl", "quadrupole_coupling_size_MHz": 18.0, "highest_NQR_line_MHz": 9.41}, "Cl6": {"Vzz_1e21_V_per_m2": 9.53, "asymmetry": 0.27, "Vzz_axis": "towards a neighbouring Nb", "isotope": "35Cl", "quadrupole_coupling_size_MHz": 18.8, "highest_NQR_line_MHz": 9.52}}}, "structure": {"cell": {"a": 11.532, "b": 14.587, "c": 9.369, "beta": 114.4}, "sites": [["Li", "8j", 0.2539, 0.1397, 0.4465], ["Nb", "4i", 0.3953, 0, 0.1343], ["Nb", "8j", 0.1176, 0.4001, 0.1406], ["Cl", "4g", 0, 0.2646, 0], ["Cl", "4i", 0.2189, 0, 0.6657], ["Cl", "4i", 0.2577, 0, 0.3071], ["Cl", "8j", 0.0159, 0.3805, 0.3259], ["Cl", "8j", 0.2396, 0.1176, 0.9915], ["Cl", "8j", 0.2252, 0.2198, 0.6642]], "relaxed_in": "r²SCAN", "starting_structure": "a guess, made by putting other elements into another crystal's structure, and relaxing or resizing it with learned potentials"}, "ground_state": {"method": "r²SCAN", "program": "dft", "energy_above_hull_meV_per_atom": 25, "magnetic_order": "none"}, "notes_on_the_results": {"notes": ["By Löwdin's projections, Cl1's p orbital along the axis of Vzz holds 1.87 electrons, and the two across it 1.71 each on average; Cl5's p orbital along the axis of Vzz holds 1.87 electrons, and the two across it 1.71 each on average; Cl6's p orbital along the axis of Vzz holds 1.78 electrons, and the two across it 1.94 each on average. These counts move charge from anions to cations, so they compare only between sites with like neighbours, and to about 0.03 electron. In our tests an imbalance of under 0.2 electron followed the gradient poorly.", "Where the asymmetry is near 1, Vzz's sign and axis say little.", "The remaining notes are on the crystal's structure and ground state.", "The crystal's relaxation moved far from the starting structure."]}, "run_times": {"this_property": ["r²SCAN single point with electric field gradients (28 atoms, 60 k-points): 15 s on 16 vCPUs (Intel Xeon).", "r²SCAN single point (28 atoms, 60 k-points): 34 s on 16 vCPUs (Intel Xeon).", "Together these used 13 vCPU-minutes."]}}